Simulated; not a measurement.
{"formula": "K3UI2Cl6", "space_group": "C2/m", "property": "refractive index and optical absorption", "method": {"name": "r²SCAN+U by independent particles, moved to HSE06's gap, without excitons, local fields, phonons or spin–orbit coupling", "program": "dft", "known_error": "We have no test on magnets, and in our tests on 54 other crystals with direct gaps over 1.2 eV, it missed the refractive index measured below the gap by 3% on average."}, "notes": ["Spin–orbit coupling, which is left out, splits a partly filled f shell, and may change the gap and this spectrum markedly.", "The onsets share the error of HSE06's gap. We have no test on such magnets, and in our tests on four magnetic dioxides of actinides HSE06 missed the measured gap by 0.3 eV on average.", "Coordinates of k are in the reciprocal axes of the conventional cell.", "The remaining notes are on the crystal's structure and ground state.", "The ground state's moments on uranium are the spins alone, without the orbital moments that spin–orbit coupling brings. The real moments on uranium, and their order, may be quite different, or they may vanish.", "The ground state's two gaps alone don't show whether spin–orbit coupling has inverted the bands.", "In our tests on UO₂, CeO₂ and CeF₃, the gap in r²SCAN+U was about 1 to 3 eV too narrow (against the measured gaps in Chen and Kaltsoyannis, J. Phys. Chem. C 126, 11426, 2022; Lukens et al., Chemical Science, 2023; and Itoh et al., Journal of Luminescence, 2009).", "With spin–orbit coupling a gap in r²SCAN+U is usually too narrow, unless the bands are inverted, so it needn't be nearer the real one than the gap without.", "r²SCAN+U can choose the wrong magnetic order, or give one to a crystal that really has none."], "caution": "The crystal's structure or ground state is in some doubt; see the notes after the results.", "structure": {"cell": {"a": 17.1, "b": 9.001, "c": 5.827, "beta": 90.48}, "sites": [["K", "2a", 0, 0, 0], ["K", "4f", 0.25, 0.25, 0.5], ["U", "2d", 0, 0.5, 0.5], ["I", "4i", 0.195, 0, 0.915], ["Cl", "4i", 0.3776, 0, 0.2545], ["Cl", "8j", 0.0646, 0.2965, 0.2627]], "relaxed_in": "r²SCAN+U (U = 1 eV on uranium)", "starting_structure": "a calculated one from the Alexandria database"}, "values": {"refractive_index_at_long_wavelengths": 1.87, "electronic_permittivity": 3.5, "refractive_index_at_589_nm": 1.85, "refractive_index_at_589_nm_by_polarisation": {"at 33° from a": 1.68, "along b": 2.03, "at 32° from c": 2.08}, "birefringence_at_long_wavelengths": 0.168, "birefringence_at_589_nm": 0.403, "abbe_number": null, "onset_of_direct_absorption_at_1_per_μm_eV": 1.7, "onset_above_band_gap_eV": 0.04, "onset_of_direct_absorption_at_10_per_μm_eV": 1.81, "direct_absorption_at_589_nm_per_μm": 19, "efficiency_of_an_ideal_solar_cell_0.5_μm_thick_by_direct_absorption_percent": 26.8}, "ground_state": {"method": "r²SCAN+U", "program": "dft", "energy_above_hull_meV_per_atom": 88, "magnetic_order": "ferromagnetic", "kind_of_order_is_decided_in_this_method": false}, "notes_on_the_results": {"notes": ["Every transition is moved up by 0.78 eV, which makes the least direct gap 1.68 eV, as in HSE06. That is also its band gap, to within 0.02 eV.", "The transition across r²SCAN+U's least direct gap, at the zone-boundary point k = (1, 0, 0), is weak: its Kane energy 2|p|²/m is 0.05 eV, as a mean over polarisations. No transition at that point up to 3.0 eV higher has a mean Kane energy of 1 eV.", "The polarisations' onsets lie close together: their spread, from where one reaches 1 per μm to where all do, is 0.07 eV.", "Up to 9 eV, the mean ε₂, smoothed by 0.1 eV, has 7 peaks, of which the lowest in energy and the most prominent are 3.0 at 2.0 eV, 1.4 at 4.3 eV, 2.8 at 5.9 eV and 4.4 at 8.0 eV.", "Light of 589 nm lies above the direct gap, so the index there is the real part of a complex one, which we haven't tested and which can change fast with the wavelength. The mean index doesn't rise from 656 nm to 486, where it is 2.40 and 1.59, so it has no Abbe number.", "Sunlight (AM1.5G) offers 23.5 mA/cm² above the band gap of 1.67 eV, of which a film 500 nm thick on a mirror, with no reflection at its front, absorbs 21.3. With only the radiative loss of a perfect absorber with that gap, a film's efficiency would be 26.8%.", "In a magnet one shift for all transitions is crude, and those within an ion's own shell, which colour many such crystals, are missing. With uranium, spin–orbit coupling could lower the edge by anything from almost nothing to about 1.2 eV, and no value from this spectrum is corrected for that. If p, d or f levels of uranium and I form a band edge, spin–orbit coupling mixes them, which can brighten a weak or forbidden transition, though not one that parity forbids. r²SCAN+U misplaces the f levels of uranium, so the transitions from or to them are unreliable.", "The remaining notes are on the crystal's structure and ground state.", "The magnetic order is undecided, since the lowest states are too close to rank with confidence."]}, "run_times": {"this_property": ["HSE06 single point with band energies (12 atoms, 24 k-points, bands at 3 k-points, spin-polarised): 7.3 min on 16 vCPUs (Intel Xeon).", "HSE06 single point with band energies (12 atoms, 24 k-points, bands at 3 k-points, spin-polarised): 3.5 min on 32 vCPUs (Intel Xeon).", "PBEsol+U single point, 2 runs (12 atoms, 9 k-points, spin-polarised): 37 to 44 s each on 4 vCPUs (Intel Xeon).", "PBEsol+U search for the lowest filling of the orbitals (12 atoms, 9 k-points, spin-polarised, light settings): 95 s on 4 vCPUs (Intel Xeon).", "r²SCAN+U single point with independent-particle optics, 2 runs (12 atoms, 98 k-points, spin-polarised): 51 s (1 k-point for the optics, 33 empty bands) and 13 min (88 empty bands, k·p interpolation between the k-points) on 16 vCPUs (Intel Xeon).", "Together these used 7.6 vCPU-hours."]}}